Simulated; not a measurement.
{"formula": "TiGeTe6", "space_group": "C2/m", "property": "point defect", "of": {"defect": "Se on Te's site", "site": ["Te", "4i", 0.3746, 0, 0.5361]}, "method": {"name": "r²SCAN+rVV10 supercell at one k-point, searched from several starting structures in PBEsol, corrected for its size, and set against HSE06's band edges", "program": "VASP 6.6.1, with our DFT code for the band edges and the permittivity, and pydefect 0.10.1 for the correction"}, "caution": "Some of these results are doubtful; see the notes after them.", "structure": {"cell": {"a": 14.289, "b": 3.916, "c": 17.631, "beta": 104.96}, "sites": [["Ti", "4i", 0.2357, 0, 0.2598], ["Ge", "4i", 0.2203, 0, 0.4066], ["Te", "4i", 0.0893, 0, 0.1163], ["Te", "4i", 0.1281, 0, 0.6545], ["Te", "4i", 0.1831, 0, 0.8202], ["Te", "4i", 0.3456, 0, 0.9812], ["Te", "4i", 0.3746, 0, 0.5361], ["Te", "4i", 0.4149, 0, 0.7459]], "relaxed_in": "r²SCAN+rVV10", "starting_structure": "a calculated one from the Materials Project"}, "values": {"host_band_gap_eV": 0.56, "stable_charges": [0], "transition_levels": [], "formation_energy_with_fermi_level_at_valence_band_top_eV": {"0": 0.29, "-2": 1.79}, "formation_energy_with_fermi_level_in_mid_gap_eV": 0.29, "growth_for_these_energies": {"favours_the_defect": "most", "chemical_potentials_from_elements_at_0_K_eV": {"Se": -0.66, "Te": 0.0}, "in_equilibrium_with": ["elemental Te", "solid GeTe from Alexandria", "solid TiSe₂ from the Materials Project"]}}, "ground_state": {"method": "r²SCAN+rVV10", "program": "our DFT code", "energy_above_hull_meV_per_atom": 0, "magnetic_order": "none"}, "notes_on_the_results": {"notes": ["Charges from +2 to −2 were calculated, in a supercell of 80 atoms whose images lie 12.1 Å apart. There, at one mean-value k-point, away from Γ, VASP relaxed 18 defect structures with PBEsol, and then, with r²SCAN+rVV10, the best at each charge that the defect held. A relaxation stops, often at its first step in the second functional, once it is predicted to gain under 4 meV more in the first or 8 meV in the second, and that gain is counted. One that runs out of steps may have up to 50 meV left. The size correction (after Kumagai and Oba) uses a static permittivity of 9 to 66 by axis, from our DFT code's perturbation theory with r²SCAN. That functional gives this crystal a direct gap of only 0.53 eV, so the permittivity is a rough one, from a coarse k-mesh that avoids the points of high symmetry. Of three sites it is on the one that is lowest at a charge of 0, by 0.20 and 0.33 eV in PBEsol. Its other charges were started only there, and on another site its levels may differ. Of the six sites that Te has, only three were calculated.", "Aligned by the mean electrostatic potential, HSE06's valence-band top lies 0.06 eV below r²SCAN+rVV10's, and its conduction-band bottom 0.12 eV above r²SCAN+rVV10's, whose gap is 0.38 eV with the supercell's settings. These values leave out spin–orbit coupling, which narrows the ground state's gap by 0.05 eV. Unless it is said below, a deep level stays put while those edges move, so its depth changes by that edge's shift.", "The defect is neutral at every Fermi level, with no level in the gap. No negative state was found to be stable in the gap (though the crossing (0/−2) lies only 0.19 eV inside the conduction band).", "At a charge of 0, it has 3 Ge at 2.54 Å, where Te had 3 Ge at 2.73 Å.", "At a charge of −2, where it isn't stable, the last carriers may be the band's own, which only so small a cell holds near the defect. An electron that might trap itself beside it wasn't sought. Only the nearest neighbours are listed, so longer bonds may be left out.", "The remaining notes are on the crystal's structure and ground state.", "In r²SCAN+rVV10, a gap as narrow as this crystal's is often half the real one, or less."], "on_the_method": {"known_error": "This sort of defect wasn't checked systematically, but donors' levels deeper than 0.1 eV were 0.4 eV from measured ones on average, and anion vacancies' 0.6 eV; formation energies were 0.5 eV off for Schottky and Frenkel pairs, nearly all in halides, and a like calculation of neutral oxygen vacancies was 0.8 eV off."}}, "run_times": {"this_property": ["Our DFT code, r²SCAN single point (16 atoms, 24 k-points): 12 s on 4 vCPUs (AMD EPYC).", "Our DFT code, r²SCAN single point (16 atoms, 90 k-points): 7 s on 16 vCPUs (AMD EPYC).", "Our DFT code, r²SCAN single point with band energies, 4 runs (16 atoms, 60 k-points): from 11 s (bands at 11 k-points) to 37 s (bands at 88 k-points) on 16 vCPUs (AMD EPYC), summing to 91 s.", "Our DFT code, HSE06 single point with band energies (16 atoms, 40 k-points, bands at 9 k-points): 6.9 min on 32 vCPUs (AMD EPYC).", "Our DFT code, HSE06 single point (16 atoms, 40 k-points): 4.3 min on 32 vCPUs (AMD EPYC).", "Our DFT code, r²SCAN single point with band energies (16 atoms, 48 k-points, bands at 4 k-points): 25 s on 4 vCPUs (AMD EPYC).", "Our DFT code, r²SCAN DFPT permittivity and Born charges with their ground state (16 atoms, 24 k-points): 7.0 min on 16 vCPUs (AMD EPYC).", "Our DFT code, r²SCAN DFPT Γ-point phonons with their ground state (16 atoms, 24 k-points): 36 min on 16 vCPUs (AMD EPYC).", "pydefect, finite-size charge corrections, 14 runs: 2 to 4 s each on 4 vCPUs (AMD EPYC), summing to 41 s.", "Its runs, timed or not, include those on the perfect crystal, and any on an element, but not those behind its hull of competing phases."]}}